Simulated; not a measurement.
{"formula": "RhIr2Cu", "space_group": "P4mm", "property": "relaxed structure and formation energy", "method": {"name": "r²SCAN", "program": "dft", "known_error": "On alloys and other crystals with few anions or none in our tests, it missed measured formation enthalpies by 0.05 eV per atom and volumes by 1.5% on average. Its competing phases and elements may have used any of our builds. Put on one zero, their energies agreed within 0.13 meV per atom in nine of ten, but about one magnetic run in fifty ended in another state."}, "notes": ["A learned potential took the relaxation's first steps, and DFT finished it. No distortion of lower symmetry was looked for, except any that an order of spins or orbitals brings, so the crystal may be unstable against one.", "The values with spin–orbit coupling rest on a further run, with no atom moved. All the others leave it out.", "The hull is built from a list of measured and predicted phases of these elements, in the same method. Most of those were relaxed by a learned potential and then loosely by DFT, which in a few left the potential's cell as it was.", "In our tests the cohesive energies of 22 transition metals missed by 0.4 eV per atom on average, and a compound carries its elements' errors in proportion.", "The states at the Fermi level are averaged over about 0.1 eV.", "A label such as Ir1 counts that element's sites, in the structure's order.", "The formation energy is relative to fcc Rh, fcc Ir and fcc Cu.", "Our list of phases has no other structure of this formula, so none was compared."], "values": {"formation_energy_eV_per_atom": 0.032, "energy_above_hull_meV_per_atom": 52, "cohesive_energy_eV_per_atom": 5.86, "band_gap_eV": 0.0, "states_at_fermi_level_per_eV_per_atom": 0.69, "unenhanced_sommerfeld_coefficient_mJ_per_K2_per_mol_of_atoms": 1.61, "density_g_per_cm3": 16.96, "volume_Å3_per_atom": 13.48, "magnetic_order": "none", "formation_energy_with_spin_orbit_eV_per_atom": 0.026, "band_gap_with_spin_orbit_eV": 0.0, "states_at_fermi_level_with_spin_orbit_per_eV_per_atom": 0.7, "dimensions_of_bonding": 3, "is_polar": true, "nearest_neighbours_Å": {"Ir–Cu": 2.63, "Rh–Cu": 2.63, "Ir–Ir": 2.67}, "neighbours": {"Rh": "4 Cu at 2.63 Å, 4 Ir at 2.68 Å and 4 Rh at 2.71 Å [cuboctahedron]", "Ir1": "4 Cu at 2.63 Å and 8 Ir (4 at 2.67 and 4 at 2.71 Å) [cuboctahedron]", "Ir2": "8 Ir (4 at 2.67 and 4 at 2.71 Å) and 4 Rh at 2.68 Å [cuboctahedron]", "Cu": "4 Rh at 2.63 Å, 4 Ir at 2.63 Å and 4 Cu at 2.71 Å [cuboctahedron]"}, "lowest_mixture_of_other_formulas": [{"formula": "RhIr2", "space_group": "Immm", "share_of_atoms": 0.75, "formation_energy_eV_per_atom": -0.027, "structure_is_from": "Alexandria"}, {"formula": "Cu", "share_of_atoms": 0.25}], "energy_above_that_mixture_meV_per_atom": 52}, "structure": {"cell": {"a": 2.715, "c": 7.318}, "sites": [["Rh", "1a", 0, 0, 0], ["Ir", "1a", 0, 0, 0.4914], ["Ir", "1b", 0.5, 0.5, 0.7446], ["Cu", "1b", 0.5, 0.5, 0.2448]], "relaxed_in": "r²SCAN", "before_relaxation": {"source": "a calculated one from the Alexandria database", "space_group": "P4mm", "cell": {"a": 2.739, "c": 7.422}, "sites": [["Rh", "1a", 0, 0, 0], ["Ir", "1a", 0, 0, 0.4939], ["Ir", "1b", 0.5, 0.5, 0.745], ["Cu", "1b", 0.5, 0.5, 0.2465]]}}, "notes_on_the_results": {"notes": ["No lower state came from starting with parallel or opposed spins."]}, "run_times": {"relaxation_and_ground_state": ["The learned potential PET-MAD, first guess at the structure, which DFT may not use (4 atoms): 12 s on 4 vCPUs (Intel Xeon).", "r²SCAN single point, 11 runs: from 8 s (4 atoms, 196 k-points, spin-polarised) to 61 s (8 atoms, 400 k-points, spin-polarised, light settings) on 4 vCPUs (Intel Xeon), summing to 3.6 min.", "r²SCAN relaxation (4 atoms, 726 k-points, 5 steps): 14 s on 4 vCPUs (Intel Xeon).", "r²SCAN relaxation (4 atoms, 3,888 k-points, 6 steps): 9 s on 16 vCPUs (AMD EPYC).", "r²SCAN single point with band energies (4 atoms, 784 k-points, bands at 355 k-points): 17 s on 4 vCPUs (Intel Xeon).", "r²SCAN single point with density of states (4 atoms, 3,200 k-points): 20 s on 4 vCPUs (Intel Xeon).", "r²SCAN+SOC single point with density of states (4 atoms, 3,200 k-points): 23 s on 16 vCPUs (Intel Xeon).", "Together these used 27 vCPU-minutes."]}}